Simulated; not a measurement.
{"formula": "Zr2CuIn3", "space_group": "Cm", "property": "relaxed structure and formation energy", "method": {"name": "r²SCAN", "program": "dft", "known_error": "On alloys and other crystals with few anions or none in our tests, it missed measured formation enthalpies by 0.05 eV per atom and volumes by 1.5% on average. Its competing phases and elements may have used any of our builds. Put on one zero, their energies agreed within 0.13 meV per atom in nine of ten, but about one magnetic run in fifty ended in another state."}, "notes": ["A learned potential took the relaxation's first steps, and DFT finished it. No distortion of lower symmetry was looked for, except any that an order of spins or orbitals brings, so the crystal may be unstable against one.", "The hull is built from a list of measured and predicted phases of these elements, in the same method. Most of those were relaxed by a learned potential and then loosely by DFT, which in a few left the potential's cell as it was.", "In our tests the cohesive energies of 22 transition metals missed by 0.4 eV per atom on average, and a compound carries its elements' errors in proportion.", "The states at the Fermi level are averaged over about 0.1 eV.", "A label such as Zr1 counts that element's sites, in the structure's order.", "The formation energy is relative to ω-Zr (lower in r²SCAN than its usual form), fcc Cu and tetragonal In.", "Our list of phases has no other structure of this formula, so none was compared."], "caution": "Some of these results are doubtful; see the notes after them.", "structure": {"cell": {"a": 10.362, "b": 4.637, "c": 6.592, "beta": 129.05}, "sites": [["Zr", "2a", 0, 0, 0], ["Zr", "2a", 0.014, 0, 0.5046], ["Cu", "2a", 0.3284, 0, 0.5169], ["In", "2a", 0.3429, 0, 0.1001], ["In", "2a", 0.6455, 0, 0.893], ["In", "2a", 0.692, 0, 0.4338]], "relaxed_in": "r²SCAN", "before_relaxation": {"source": "a guess, made by putting other elements into another crystal's structure, and relaxing or resizing it with learned potentials", "space_group": "Cm", "cell": {"a": 10.449, "b": 4.41, "c": 6.924, "beta": 130.01}, "sites": [["Zr", "2a", 0, 0, 0], ["Zr", "2a", 0.1215, 0, 0.6181], ["Cu", "2a", 0.3893, 0, 0.5892], ["In", "2a", 0.4017, 0, 0.2119], ["In", "2a", 0.6937, 0, 0.9698], ["In", "2a", 0.7396, 0, 0.4384]]}}, "values": {"formation_energy_eV_per_atom": -0.287, "energy_above_hull_meV_per_atom": 81, "cohesive_energy_eV_per_atom": 4.03, "band_gap_eV": 0.0, "states_at_fermi_level_per_eV_per_atom": 0.27, "unenhanced_sommerfeld_coefficient_mJ_per_K2_per_mol_of_atoms": 0.63, "density_g_per_cm3": 7.97, "volume_Å3_per_atom": 20.5, "magnetic_order": "none", "dimensions_of_bonding": 3, "is_polar": true, "nearest_neighbours_Å": {"Cu–In": 2.58, "In–In": 2.81, "Zr–Cu": 2.93}, "neighbours": {"Zr1": "3 Cu (1 at 2.93 and 2 at 3.40 Å), 9 In at 3.02 to 3.27 Å and 2 Zr at 3.24 and 3.36 Å", "Zr2": "3 Cu (2 at 3.05 and 1 at 3.21 Å), 9 In at 3.06 to 3.38 Å and 2 Zr at 3.24 and 3.36 Å", "Cu": "4 In (1 at 2.58, 2 at 2.59 and 1 at 2.84 Å) and 6 Zr at 2.93 to 3.40 Å", "In1": "3 In at 2.81 Å, 1 Cu at 2.84 Å and 6 Zr at 3.11 to 3.19 Å", "In2": "1 Cu at 2.58 Å, 4 In (2 at 2.81, 1 at 3.28 and 1 at 3.35 Å) and 6 Zr at 3.06 to 3.38 Å", "In3": "2 Cu at 2.59 Å, 3 In (1 at 2.81, 1 at 3.28 and 1 at 3.35 Å) and 6 Zr at 3.02 to 3.22 Å"}, "lowest_mixture_of_other_formulas": [{"formula": "Zr2In3", "space_group": "P4/m", "share_of_atoms": 0.417, "formation_energy_eV_per_atom": -0.42, "structure_is_from": "Alexandria"}, {"formula": "Cu2ZrIn", "space_group": "Fm-3m", "share_of_atoms": 0.333, "formation_energy_eV_per_atom": -0.281, "structure_is_from": "the Materials Project"}, {"formula": "ZrIn2", "space_group": "I4_1/amd", "share_of_atoms": 0.25, "formation_energy_eV_per_atom": -0.4, "structure_is_from": "the Materials Project"}], "energy_above_that_mixture_meV_per_atom": 81}, "notes_on_the_results": {"notes": ["The crystal's relaxation moved far from the starting structure.", "No lower state came from starting with parallel spins.", "Its electrons could fill whole bands, but these overlap the next by at least 0.83 eV."]}, "run_times": {"relaxation_and_ground_state": ["The learned potential PET-MAD, first guess at the structure, which DFT may not use (6 atoms): 14 s on 4 vCPUs (AMD EPYC).", "r²SCAN single point, 5 runs (6 atoms): from 11 s (96 k-points, spin-polarised) to 25 s (720 k-points) on 4 vCPUs, summing to 84 s.", "r²SCAN relaxation, 2 runs (6 atoms): 9 s (320 k-points, 4 steps) and 23 s (360 k-points, 9 steps) on 16 vCPUs (AMD EPYC).", "r²SCAN single point with band energies (6 atoms, 360 k-points, bands at 451 k-points): 11 s on 16 vCPUs (AMD EPYC).", "Together these used 18 vCPU-minutes."]}}